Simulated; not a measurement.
{"formula": "Ag2O3", "space_group": "Fdd2", "property": "spin–orbit splittings at the band edges", "method": {"name": "r²SCAN with spin–orbit coupling", "program": "dft", "known_error": "In our tests on 11 semiconductors with no atom heavier than tellurium, r²SCAN's split-off energies were typically 5% under the measured ones (in Carrier and Wei, arXiv:cond-mat/0403409), while its gaps are usually too narrow, and its spin splittings have had only one test against measurement (Sakano et al., arXiv:1205.3005)."}, "notes": ["The bands, and so the gap, were made self-consistent with spin–orbit coupling, with no atom moved.", "Coordinates of k are in the reciprocal axes of the conventional cell.", "The remaining notes are on the crystal's structure and ground state.", "In our tests on oxides and fluorides of Cu or Ag that is beyond divalent, the gap in r²SCAN was typically 45 to 65% narrower than HSE06's, which may itself be too wide."], "values": {"r²SCAN_gap_without_the_coupling_eV": 0.71, "r²SCAN_gap_with_the_coupling_eV": 0.7, "valence_top_at": "near k = (0.01, 0.05, 0.36)", "conduction_bottom_at": "near k = (1, 0.67, 0.25)", "valence_spin_splitting_meV": 2, "conduction_spin_splitting_meV": 27}, "structure": {"cell": {"a": 10.497, "b": 12.904, "c": 3.694}, "sites": [["Ag", "16b", 0.1175, 0.2035, 0], ["O", "8a", 0, 0, 0.0864], ["O", "16b", 0.0173, 0.3323, 0.1198]], "relaxed_in": "r²SCAN", "starting_structure": "a measured one from the Crystallography Open Database"}, "ground_state": {"method": "r²SCAN", "program": "dft", "energy_above_hull_meV_per_atom": 86, "magnetic_order": "none"}, "notes_on_the_results": {"notes": ["Without the coupling, neither edge is a threefold level that lies clear of the other bands, so no split-off energy is given.", "Spins at the valence edge: the band's two branches lie 2.4 meV apart. The edge is a valley away from the k-points at which time reversal makes them meet, so it has no Rashba coefficient. Of such points the band comes nearest to the edge at the zone-boundary point k = (0.5, 0.5, 0.5), 119 meV lower, near which its branches part by 2αk, with α of 0.09 eV Å roughly along [1 0 0] and next to nothing across it.", "Spins at the conduction edge: the band's two branches lie 27 meV apart, with their spins along [1 0 0]. The edge is a valley away from the k-points at which time reversal makes them meet, so it has no Rashba coefficient. Of such points the band comes nearest to the edge at Γ, 318 meV higher, near which its branches part by 2αk, with α of 0.23 eV Å along [1 0 0], 0.09 along [0 1 0], and next to nothing at right angles to both."]}, "run_times": {"this_property": ["r²SCAN+SOC single point with band energies (10 atoms, 160 k-points, with a search for the band edges): 58 s on 16 vCPUs (AMD EPYC)."]}}